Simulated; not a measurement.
{"material": "amorphous C₅₉H₃₂Si₉ at 2.151 g/cm³", "family": "covalent amorphous films", "design": {"base": "C", "second": "H", "second_percent": 32, "third": "Si", "third_percent": 9, "fourth": null, "fourth_percent": 0, "packing": 84}, "nominal_atomic_percent": {"C": 59.0, "H": 32.0, "Si": 9.0}, "method": "One cell of this glass, which learned potentials quenched from the melt and DFT then relaxed. One cell's values scatter about the glass's. Springs hindered gas molecules from forming while it was hot, and where there is Si they also hinder any O from bonding to C or H. The density is an input. So fast a quench leaves far more dangling bonds than a real film has, and the composition may really crystallise or unmix. VASP then calculated the cells in r²SCAN+rVV10 at one k-point, without spin. A cell counts as relaxed if no force is over 0.15 eV/Å. A learned potential proposes how the ions follow a strain or a field, and directions in which it slides are pinned. That can leave one cell's modulus a fifth too high. The moduli are Voigt's averages, an upper bound. Neighbours are counted within 0.4 Å of the sum of their covalent radii but not across four-membered rings, and their means are over the atoms other than hydrogen. The mean bond length averages each kind of bond's median, and leaves out bonds to hydrogen. The formation energy is from the elements' crystals and molecules, whose runs had their own cutoff and k-meshes, with no correction. The electrons' responses are plain r²SCAN's. The spectrum is of independent electrons on a finer mesh, with the empty bands raised by HSE06's shift. The index is at 633 nm, from ε∞ in a finite field, with that spectrum's dispersion. A defect's absorption can pull a cell's index below √ε∞.", "check_against_measurements": {"summary": "Against measurements on deposited films, at their measured densities, this method's mean error, and its root-mean-square error in a change, were: Young's modulus 15% high and 31% (9 cases, and 4 with no value); index 31% high and 76% (10 cases, and 7 with no value); dielectric constant κ 4% low and 23% (13 cases, and 1 with no value). Over amorphous materials of all sorts, they were 1% high and 2% for 50 bond lengths, and 1% high and 13% for 53 coordination numbers. The index did no better than predicting no change. No formation energy or thermal conductivity was compared.", "properties": {"Young's modulus": {"bar": "missed, with an error in a change of 31%, against a bar of 22% and 143% for predicting no change", "least_change_taken_as_resolved": "37%"}, "dielectric constant κ": {"bar": "missed, with an error in a change of 23%, against a bar of 15% and 40% for predicting no change", "least_change_taken_as_resolved": "27%"}, "mean bond length": {"bar": "missed, with an error in a change of 2.7% among films, against a bar of 2% and 22% for predicting no change", "least_change_taken_as_resolved": "4%"}, "mean coordination number": {"bar": "missed, with an error in a change of 13% (15% among films), against a bar of 10% and 69% for predicting no change", "least_change_taken_as_resolved": "17%"}}, "failed": {"refractive index": "an error in a change of 76%, against a bar of 3.5% and 18% for predicting no change"}}, "atoms_in_the_cell": {"C": 77, "H": 42, "Si": 12}, "density_g_per_cm3": 2.151, "youngs_modulus_gpa": 183.143, "mean_coordination": 3.551, "mean_bond_length_angstrom": 1.625, "formation_energy_ev_per_atom": 0.234, "pressure_gpa": 5.886, "bulk_modulus_gpa": 127.135, "shear_modulus_gpa": 72.681, "hse06_gap_between_levels_at_gamma_ev": 0.711, "failures": ["It gave no response to a field. Its ε∞ was very uneven or far too large, as a level in the gap can make it, and is left out."], "structure_from_the_learned_potential": {"cubic_cell_side_angstrom": 10.023, "positions_angstrom": {"C": [[2.451, 2.672, 5.933], [7.175, 0.187, 1.24], [2.702, 6.467, 8.161], [4.386, 3.629, 7.251], [3.178, 3.916, 6.387], [2.828, 8.088, 7.973], [5.252, 1.22, 4.726], [5.574, 3.067, 6.387], [1.302, 5.957, 8.439], [4.219, 1.253, 1.104], [3.732, 5.847, 9.089], [7.286, 6.25, 5.396], [6.792, 9.844, 5.99], [1.885, 2.235, 1.47], [6.392, 4.381, 3.634], [2.76, 5.126, 5.92], [5.026, 6.356, 2.492], [2.144, 3.963, 3.827], [7.121, 9.552, 2.555], [5.234, 7.346, 5.667], [2.551, 0.142, 9.968], [3.974, 2.683, 8.378], [4.609, 3.116, 2.67], [1.216, 2.339, 6.793], [3.768, 9.507, 9.738], [3.188, 6.36, 6.656], [0.45, 0.259, 2.064], [4.683, 6.426, 6.647], [0.763, 8.755, 7.025], [1.602, 8.971, 8.142], [1.593, 1.55, 3.872], [6.488, 6.099, 8.91], [7.803, 0.851, 6.407], [8.618, 7.965, 1.152], [5.347, 2.563, 5.003], [9.386, 7.323, 5.152], [8.991, 0.614, 8.628], [0.075, 0.315, 9.539], [2.123, 5.19, 4.618], [8.783, 8.439, 5.785], [6.199, 0.163, 0.319], [9.502, 9.198, 6.713], [6.603, 7.431, 5.581], [8.544, 6.219, 4.87], [0.118, 3.288, 6.525], [0.791, 7.242, 5.093], [8.298, 1.056, 0.832], [4.092, 8.55, 8.715], [4.777, 9.9, 0.706], [2.084, 2.753, 4.479], [8.256, 2.734, 3.702], [5.274, 7.476, 1.442], [0.805, 6.411, 9.817], [7.992, 1.428, 9.385], [5.623, 9.443, 2.975], [4.757, 8.861, 1.866], [7.775, 4.01, 3.947], [1.379, 9.825, 9.196], [2.816, 7.836, 6.436], [8.847, 5.053, 4.032], [6.497, 1.097, 9.213], [1.317, 1.387, 2.553], [7.99, 8.245, 2.528], [1.439, 6.292, 4.169], [1.424, 7.966, 6.075], [4.645, 1.69, 2.452], [2.77, 1.25, 0.801], [7.35, 8.641, 5.692], [9.116, 3.635, 7.299], [7.798, 6.83, 8.496], [5.138, 0.793, 3.372], [1.132, 6.555, 2.726], [5.325, 0.173, 5.816], [5.352, 3.467, 3.89], [8.813, 0.248, 7.33], [6.171, 5.35, 2.549], [9.705, 0.584, 0.815]], "H": [[4.849, 9.005, 8.051], [1.08, 9.401, 1.887], [4.976, 0.66, 6.732], [9.818, 4.596, 4.178], [5.978, 2.299, 7.026], [6.366, 3.82, 6.328], [6.259, 0.685, 8.236], [8.259, 6.382, 7.616], [7.643, 7.89, 8.274], [3.688, 1.693, 7.997], [1.154, 7.432, 10.005], [1.325, 4.868, 8.377], [7.398, 1.752, 6.822], [0.174, 7.065, 2.654], [0.888, 1.33, 6.523], [3.066, 3.083, 8.838], [9.273, 2.542, 4.039], [4.057, 5.874, 2.321], [7.578, 0.192, 3.294], [8.349, 1.184, 5.512], [7.1, 5.823, 2.266], [8.096, 8.575, 0.413], [0.615, 6.272, 7.653], [3.122, 1.813, 6.008], [7.418, 7.429, 2.95], [8.439, 4.369, 6.866], [9.782, 10.016, 2.863], [6.354, 7.586, 1.368], [8.933, 5.407, 2.983], [4.922, 6.804, 3.487], [4.925, 7.147, 7.46], [1.842, 7.341, 2.405], [3.333, 5.105, 9.775], [5.61, 8.757, 3.82], [1.295, 0.75, 4.548], [6.676, 5.372, 5.406], [0.174, 3.739, 5.548], [1.458, 2.281, 7.854], [8.794, 8.39, 3.24], [9.618, 8.384, 1.158], [3.726, 8.791, 2.219], [3.373, 9.133, 4.187]], "Si": [[6.03, 3.749, 1.371], [1.282, 5.349, 1.277], [4.103, 8.736, 5.402], [8.751, 3.18, 9.042], [2.778, 3.765, 2.13], [7.416, 4.8, 9.94], [4.979, 7.038, 9.684], [5.096, 5.227, 7.948], [0.226, 3.291, 0.887], [5.166, 2.345, 9.762], [8.934, 6.512, 0.016], [8.084, 2.625, 1.889]]}}, "structure_relaxed_by_dft": {"cubic_cell_side_angstrom": 10.023, "positions_angstrom": {"C": [[2.456, 2.668, 5.952], [7.171, 0.166, 1.229], [2.691, 6.481, 8.146], [4.387, 3.628, 7.274], [3.18, 3.914, 6.39], [2.827, 8.106, 7.957], [5.247, 1.22, 4.748], [5.568, 3.06, 6.414], [1.289, 5.966, 8.428], [4.201, 1.251, 1.141], [3.729, 5.864, 9.088], [7.321, 6.246, 5.431], [6.777, 9.847, 6.002], [1.851, 2.23, 1.469], [6.408, 4.393, 3.662], [2.743, 5.122, 5.931], [5.012, 6.356, 2.477], [2.114, 3.95, 3.851], [7.113, 9.544, 2.555], [5.249, 7.32, 5.611], [2.546, 0.127, 9.974], [3.963, 2.699, 8.42], [4.573, 3.138, 2.685], [1.222, 2.348, 6.834], [3.767, 9.512, 9.741], [3.185, 6.361, 6.651], [0.471, 0.2, 2.07], [4.685, 6.437, 6.634], [0.775, 8.788, 6.992], [1.608, 8.986, 8.127], [1.558, 1.536, 3.885], [6.496, 6.106, 8.872], [7.791, 0.859, 6.413], [8.597, 7.954, 1.154], [5.363, 2.551, 5.017], [9.407, 7.358, 5.121], [8.982, 0.589, 8.638], [0.067, 0.291, 9.551], [2.1, 5.184, 4.631], [8.801, 8.486, 5.736], [6.2, 0.146, 0.3], [9.513, 9.234, 6.678], [6.611, 7.438, 5.558], [8.568, 6.229, 4.894], [0.101, 3.255, 6.514], [0.803, 7.284, 5.051], [8.298, 1.039, 0.849], [4.094, 8.567, 8.703], [4.774, 9.917, 0.702], [2.06, 2.747, 4.502], [8.295, 2.76, 3.69], [5.287, 7.484, 1.434], [0.799, 6.412, 9.817], [8.008, 1.433, 9.392], [5.621, 9.448, 2.968], [4.756, 8.863, 1.861], [7.806, 4.025, 3.976], [1.377, 9.82, 9.192], [2.823, 7.849, 6.421], [8.868, 5.062, 4.061], [6.502, 1.112, 9.209], [1.318, 1.344, 2.567], [7.98, 8.232, 2.533], [1.448, 6.298, 4.154], [1.435, 8.007, 6.043], [4.599, 1.686, 2.486], [2.777, 1.247, 0.808], [7.35, 8.663, 5.652], [9.089, 3.595, 7.28], [7.817, 6.843, 8.453], [5.132, 0.794, 3.38], [1.163, 6.556, 2.706], [5.302, 0.18, 5.851], [5.38, 3.473, 3.897], [8.808, 0.259, 7.332], [6.165, 5.347, 2.564], [9.706, 0.527, 0.826]], "H": [[4.87, 9.018, 8.06], [1.111, 9.352, 1.871], [4.953, 0.676, 6.763], [9.844, 4.607, 4.193], [5.969, 2.279, 7.041], [6.365, 3.813, 6.347], [6.279, 0.694, 8.228], [8.277, 6.39, 7.573], [7.66, 7.908, 8.229], [3.64, 1.71, 8.057], [1.15, 7.436, 10.012], [1.306, 4.872, 8.359], [7.399, 1.768, 6.828], [0.208, 7.08, 2.623], [0.93, 1.317, 6.602], [3.075, 3.126, 8.905], [9.321, 2.598, 4.026], [4.054, 5.863, 2.254], [7.573, 0.196, 3.285], [8.331, 1.186, 5.504], [7.092, 5.822, 2.259], [8.066, 8.566, 0.419], [0.599, 6.288, 7.641], [3.129, 1.807, 6.03], [7.407, 7.414, 2.961], [8.374, 4.284, 6.827], [9.815, 9.937, 2.878], [6.368, 7.588, 1.387], [8.939, 5.414, 3.009], [4.871, 6.807, 3.467], [4.901, 7.187, 7.421], [1.895, 7.327, 2.386], [3.331, 5.149, 9.805], [5.607, 8.749, 3.806], [1.203, 0.765, 4.573], [6.733, 5.348, 5.472], [0.149, 3.667, 5.516], [1.453, 2.351, 7.903], [8.794, 8.382, 3.236], [9.594, 8.383, 1.157], [3.718, 8.784, 2.208], [3.409, 9.056, 4.125]], "Si": [[6.051, 3.746, 1.417], [1.288, 5.329, 1.263], [4.118, 8.736, 5.381], [8.755, 3.201, 9.043], [2.789, 3.747, 2.148], [7.384, 4.814, 9.924], [4.998, 7.044, 9.675], [5.091, 5.237, 7.932], [0.243, 3.281, 0.867], [5.207, 2.387, 9.773], [8.919, 6.516, 0.005], [8.102, 2.61, 1.89]]}}, "run_times": ["melt and quenches on learned NEPs in LAMMPS, and an anneal on PET-MAD-S 1.6, 6 runs (130 to 132 atoms): 8,474 to 9,779 s each on 4 vCPUs (AMD EPYC).", "r²SCAN+rVV10 relaxation in VASP, 6 runs (130 to 132 atoms): 401 to 1,259 s each on 16 vCPUs (AMD EPYC, Intel Xeon).", "r²SCAN response to a field in VASP (131 atoms): 1,426 s on 16 vCPUs (AMD EPYC).", "r²SCAN+rVV10 force constants in VASP (131 atoms): 632 s on 16 vCPUs (AMD EPYC).", "r²SCAN+rVV10 elastic constants in VASP, 6 runs (130 to 132 atoms): 602 to 1,091 s each on 16 vCPUs (AMD EPYC, Intel Xeon).", "HSE06 levels in VASP, 4 runs (130 to 132 atoms): 76 to 136 s each on 16 vCPUs (AMD EPYC, Intel Xeon).", "r²SCAN optical spectrum in VASP, 4 runs (130 to 132 atoms): 364 to 419 s each on 16 vCPUs (AMD EPYC).", "r²SCAN response to a field in VASP, with no result, 3 runs: 76 to 4,719 s each on 16 vCPUs (AMD EPYC)."]}